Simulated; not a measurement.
{"material": "amorphous SiO₂/largely crystalline HfO₂ with an oxide layer of 50% Ca and 50% La, at 3.6×10¹⁴ cations/cm²", "family": "thinner and thicker dipole layers between amorphous silica and largely crystalline hafnia", "design": {"dopant": "Ca", "codopant": "La", "share": 50, "cations": 4}, "added_cations_1e14_per_cm2": {"Ca": 1.81, "La": 1.81}, "method": "Learned potentials made this structure. NEP89 quenched the two films, and PET-MAD relaxed them, and then, with every mass set to 25 u, melted the middle of the stack at 5000 K, held it at 3200 K for 4.5 ps, cooled it to 1400 K in 9 ps and then to 100 K, and relaxed it. r²SCAN in our DFT code at 500 eV (PAW, Γ point, dipole correction) then relaxed it for up to 12 steps, towards 0.12 eV/Å. Atoms tagged 0 stayed where the potentials put them, and those tagged 2 moved as one body. The undoped stacks' and crystalline oxides' values were calculated beforehand in our DFT code, with the same PAW files. A threshold shift is the vacuum step of a blank, which is the same stack with a layer of HfO₂, less this stack's. The blank's layer has as many cations as this one. What HSE06 adds to the blank is taken from a blank with eight. No cell was tested for whether bonds still join the silica to the hafnia.", "check_against_measurements": {"summary": "At these doses this method failed its check, on La, Al and Y. With 4 cations their shifts from the blank were 0.165 V off (root mean square), where predicting no shift gives 0.166, and with 12 they were 0.37 V off, against 0.29. From the stack with no layer, which wasn't the check's zero, they were 0.05 and 0.20 V off. At both doses the three came out in the measured order, and differences between them were 0.04 and 0.31 V off, against 0.26 and 0.47 for predicting none. The measured values were interpolated or scaled from other doses. The other elements, and the gap, thickness and energy, are unchecked.", "properties": {}}, "limits": "There is no silicon channel, gate metal or fixed charge, and the layer was put at the interface by hand. The potentials have no explicit long-range electrostatics. PET-MAD's energies favour large dipoles more than r²SCAN's do, so it probably exaggerates differences between layers. The slab's free faces can set its gap. The melt's height is fixed by an assumed volume for each oxide, which the added thickness mostly repeats.", "zero_of_the_shifts": "The blank only adds HfO₂ to HfO₂, which should shift nothing, yet its vacuum step lies 0.21 ± 0.05 V from that of the stack with no layer, for an unknown cause. So the zero of these shifts is unsure by about that much, and those from the blank were mostly more negative than the measured ones.", "cells": 127, "threshold_shift_V": {"mean": -0.35, "standard_error": 0.078}, "added_thickness_angstrom": {"mean": 1.269, "standard_error": 0.021}, "slab_gap_r2SCAN_plus_HSE06_opening_eV": {"mean": 4.951, "standard_error": 0.052}, "energy_per_cation_from_crystalline_oxide_eV": {"mean": -0.65, "standard_error": 0.064}, "single_cells_shifts_V": [-0.03, 0.33, 0.15, 0.24, 0.15, -0.53, -0.42, 0.62, -1.47, -1.03, -0.73, 0.7, -2.09, -2.33, -0.65, 0.3, -1.91, -0.56, -0.07, -0.34, -0.17, -0.49, -2.38, 1.04, -0.48, -0.27, 0.6, -0.4, 0.24, -1.25, -0.93, -0.96, -0.76, -0.19, -0.43, -0.34, -0.84, 0.42, -1.44, -0.87, -0.59, -0.43, 1.43, -0.66, -0.0, 0.06, -0.5, -0.59, -1.78, 1.0, 0.14, -0.71, 0.42, -1.65, 0.99, 0.09, -1.25, -0.96, -0.8, 0.59, -0.67, 0.45, -0.36, 0.48, -1.13, -1.06, -1.56, -0.05, 0.62, 1.85, -1.16, 1.85, -0.28, -0.8, -0.92, 1.73, -0.92, -1.91, -0.89, 1.23, 0.25, -2.08, 0.58, 0.16, 0.79, -0.29, -1.33, 0.06, -1.11, 0.37, 0.48, -0.22, 0.7, -1.77, -0.59, -0.14, -0.92, -0.57, 0.1, 0.22, -0.75, 0.08, 0.42, -0.16, -0.12, -0.5, 0.63, -1.07, -0.27, 0.75, -0.83, -1.71, -0.14, -0.89, 0.19, -3.33, -0.45, -0.42, -0.24, -0.43, -1.18, 0.29, 0.79, -0.7, -0.19, 0.2, -0.79], "report": "Means over 127 cells, each ± its standard error. Learned potentials melted, quenched and relaxed them, and r²SCAN relaxed their middles further.\nLeft out: 1 because an atom of the melt reached an outer face.\nThreshold shift from the blank: −0.35 ± 0.08 V. Single cells scatter by 0.88 V, with quartiles of −0.88, −0.36 and +0.23 V.\nThat is a dipole of −0.26 ± 0.06 D for each added cation, counted positive where the hafnia's side is positive.\nFrom the stack with no layer, the shift would be −0.14 ± 0.08 V. At this dose that zero came nearer the measurements, on the three elements that were compared.\nFormal ionic charges on the same atoms, with no electronic screening, would give −0.57 ± 0.33 V from the blank.\nIn 4 of the cells, HSE06 at fixed atoms moves the shift by +0.00 ± 0.01 V. That isn't included.\nNo measured shift was compared for Ca.\nMeasured with La alone, in other stacks: −55 mV for each 10¹⁴/cm² (Suarez-Segovia et al., IEEE Electron Device Letters), and −0.35 V from a cap of unknown dose (Sato et al., VLSI Symposium 2008).\nCa: effective coordination number 4.6, with Ca–O bonds of 2.33 Å. Of its oxygens, 62% also bind Si and 55% Hf. Its depths have a standard deviation of 1.8 Å.\nLa: effective coordination number 5.0, with La–O bonds of 2.41 Å. Of its oxygens, 50% also bind Si and 65% Hf. Its depths have a standard deviation of 1.6 Å.\nAgainst the stack with no layer, Si–O–Si bridges change by −1.8 ± 0.2 a cell, and oxygens on just one Si by +3.8 ± 0.4. Against the blank, whose HfO₂ itself opens about two bridges, they change by −0.3 ± 0.2 and +0.7 ± 0.4.\nThickness added to the stack with no layer: +1.27 ± 0.02 Å. The melt was held 1.27 Å taller, by an assumed 35.0 Å³ for each added cation with its oxygen, so this thickness mostly repeats an input.\nGap of the whole slab: 4.95 ± 0.05 eV, against 5.13 in the blank. It is r²SCAN's mean of 3.92 eV, plus the 1.04 eV that HSE06 adds in 4 of the cells.\nIn r²SCAN the highest filled state lies 94% on O, with 33% in the two unmelted outer layers. In r²SCAN the lowest empty state lies 47% on Hf, 43% on O, 6% on La, with 61% in the two unmelted outer layers. A state's shares are as our DFT code divides it among the atoms, and another division would give other shares.\nEnergy to take in a cation from CaO (space group 225, relaxed in r²SCAN in VASP) and La₂O₃ (space group 164, relaxed in r²SCAN in VASP): −0.65 ± 0.06 eV. It includes what the fast quench leaves in the glass.\nThe blank's layer has as many cations as this one. What HSE06 adds to the blank is taken from a blank with eight. No cell was tested for whether bonds still join the silica to the hafnia.\nr²SCAN's root mean square force on the melted atoms was 0.18 eV/Å before it relaxed them. The largest force left in a cell has a median of 0.10 eV/Å, and is at most 1.66.", "run_times": ["melt and quench of 2 cells with the learned potential PET-MAD, 64 runs (153 atoms): 2,078 to 5,791 s each on 4 vCPUs (AMD EPYC, Intel Xeon).", "r²SCAN relaxation in our DFT code, 127 runs (153 atoms): 92 to 796 s each on 16 vCPUs (AMD EPYC, Intel Xeon).", "HSE06 single point in our DFT code, 4 runs (153 atoms): 467 to 1,190 s each on 16 vCPUs (AMD EPYC, Intel Xeon)."]}